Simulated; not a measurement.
{"formula": "TaV4W", "space_group": "F-43m", "property": "relaxed structure and formation energy", "method": {"name": "r²SCAN", "program": "dft", "known_error": "On alloys and other crystals with few anions or none in our tests, it missed measured formation enthalpies by 0.05 eV per atom and volumes by 1.5% on average. Its competing phases and elements may have used one too. Put on one zero, their energies agreed within 0.13 meV per atom in nine of ten, but about one magnetic run in fifty ended in another state."}, "notes": ["A learned potential took the relaxation's first steps, and DFT finished it. No distortion of lower symmetry was looked for, except any that an order of spins or orbitals brings, so the crystal may be unstable against one.", "The values with spin–orbit coupling rest on a further run, with no atom moved. All the others leave it out.", "The hull is built from a list of measured and predicted phases of these elements, in the same method. Most of those were relaxed by a learned potential and then loosely by DFT, which in a few left the potential's cell as it was.", "In our tests the cohesive energies of 22 transition metals missed by 0.4 eV per atom on average, and a compound carries its elements' errors in proportion.", "The states at the Fermi level are averaged over about 0.1 eV.", "The formation energy is relative to bcc Ta, bcc V and bcc W.", "Our list of phases has no other structure of this formula, so none was compared."], "structure": {"cell": {"a": 7.029}, "sites": [["Ta", "4a", 0, 0, 0], ["V", "16e", 0.625, 0.625, 0.625], ["W", "4c", 0.25, 0.25, 0.25]], "relaxed_in": "r²SCAN", "before_relaxation": {"source": "a calculated one from the Open Quantum Materials Database", "space_group": "F-43m", "cell": {"a": 7.037}, "sites": [["Ta", "4a", 0, 0, 0], ["V", "16e", 0.625, 0.625, 0.625], ["W", "4c", 0.25, 0.25, 0.25]]}}, "values": {"formation_energy_eV_per_atom": -0.13, "energy_above_hull_meV_per_atom": 0, "cohesive_energy_eV_per_atom": 5.9, "band_gap_eV": 0.0, "states_at_fermi_level_per_eV_per_atom": 0.24, "unenhanced_sommerfeld_coefficient_mJ_per_K2_per_mol_of_atoms": 0.56, "density_g_per_cm3": 10.87, "volume_Å3_per_atom": 14.47, "magnetic_order": "none", "formation_energy_with_spin_orbit_eV_per_atom": -0.126, "band_gap_with_spin_orbit_eV": 0.0, "states_at_fermi_level_with_spin_orbit_per_eV_per_atom": 0.24, "dimensions_of_bonding": 3, "is_polar": false, "nearest_neighbours_Å": {"V–V": 2.48, "Ta–V": 2.91, "V–W": 2.91}, "neighbours": {"Ta": "12 V at 2.91 Å and 4 W at 3.04 Å", "V": "6 V (3 at 2.48 and 3 at 2.49 Å), 3 Ta at 2.91 Å and 3 W at 2.91 Å [icosahedron]", "W": "12 V at 2.91 Å and 4 Ta at 3.04 Å"}, "lowest_mixture_of_other_formulas": [{"formula": "Ta2V3W", "space_group": "R-3m", "share_of_atoms": 0.5, "formation_energy_eV_per_atom": -0.171, "structure_is_from": "Alexandria"}, {"formula": "V9W", "space_group": "P2_1/m", "share_of_atoms": 0.357, "formation_energy_eV_per_atom": -0.027, "structure_is_by_analogy": true}, {"formula": "V2W", "space_group": "P-3m1", "share_of_atoms": 0.143, "formation_energy_eV_per_atom": -0.06, "structure_is_from": "Alexandria"}], "energy_above_that_mixture_meV_per_atom": -26}, "notes_on_the_results": {"notes": ["The relaxed crystal is itself among the listed phases, one from OQMD.", "No lower state came from starting with parallel or opposed spins."]}, "run_times": {"relaxation_and_ground_state": ["The learned potential PET-OMat, first guess at the structure, which DFT may not use (6 atoms): 11 s on 4 vCPUs (Intel Xeon).", "r²SCAN single point, 12 runs: from 6 s (6 atoms, 7×7×7 k-mesh, light settings) to 41 s (12 atoms, 216 k-points, spin-polarised, light settings) on 4 vCPUs, summing to 3.6 min.", "r²SCAN relaxation (6 atoms, 432 k-points, 5 steps): 12 s on 4 vCPUs (AMD EPYC).", "r²SCAN single point with band energies (6 atoms, 8×8×8 k-mesh, bands at 96 k-points): 13 s on 4 vCPUs (Intel Xeon).", "r²SCAN single point with density of states (6 atoms, 6×6×6 k-mesh, 12×12×12 k-mesh for the density of states): 9 s on 4 vCPUs (AMD EPYC).", "r²SCAN+SOC single point with density of states (6 atoms, 6×6×6 k-mesh, 12×12×12 k-mesh for the density of states): 11 s on 16 vCPUs (AMD EPYC).", "Together these used 20 vCPU-minutes."]}}